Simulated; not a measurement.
{"formula": "K2PdF4", "space_group": "C2/m", "property": "Seebeck coefficient against doping and temperature", "of": {"carriers": "holes"}, "method": {"name": "Boltzmann equation at a constant relaxation time, on HSE06's bands with spin–orbit coupling, as our own script fitted them to its levels and r²SCAN's", "program": "The DFT code and BoltzTraP2 26.3.1", "known_error": "In our only tests with gaps over 1 eV in r²SCAN, on three oxides and TiCoSb, whose gaps reach 2.2 eV, it fell short of all 14 measured coefficients, typically by a third."}, "notes": ["BoltzTraP2 interpolated the bands from 158 k-points that symmetry leaves distinct, and misses further points near the edges by about 1 meV.", "Each mass is that of one parabolic band with as many holes and the same conductivity or Seebeck coefficient.", "The values without an axis are for grains of all orientations side by side. In so low a symmetry the axes are the conductivity's principal ones, which are found anew at each doping and temperature.", "While one sign of carrier conducts, the coefficient depends on how the relaxation time changes with energy, and not on its length. The second set of values has scattering in proportion to the density of states, which in doped crystals missed measurements by more, nearly always falling short, and sometimes had the wrong sign.", "Doping only moves the Fermi level in the static crystal's bands, which is crude at 10²¹ per cm³. Phonon drag and polarons are left out, and whether the crystal can be so doped or so heated isn't calculated.", "The remaining notes are on the crystal's structure and ground state.", "In our tests on compounds of Rh, Ir, Pd, Pt or Au with oxygen or a halogen, the gap in r²SCAN was typically 30 to 50% narrower than HSE06's, which may itself be too wide."], "caution": "Some of these results are doubtful; see the notes after them.", "structure": {"cell": {"a": 9.47, "b": 5.909, "c": 4.292, "beta": 91.38}, "sites": [["K", "4i", 0.3484, 0, 0.2787], ["Pd", "2a", 0, 0, 0], ["F", "8j", 0.1078, 0.2394, 0.2209]], "relaxed_in": "r²SCAN", "starting_structure": "a calculated one from the Materials Project"}, "values": {"net_doping_per_cm3": [1e+18, 1e+19, 1e+20, 1e+21], "seebeck_coefficient_microvolt_per_K": {"300 K": [797, 598, 399, 196], "600 K": [827, 628, 430, 228], "900 K": [849, 650, 452, 251]}, "seebeck_coefficient_with_scattering_by_density_of_states_microvolt_per_K": {"300 K": [787, 588, 390, 186], "600 K": [817, 618, 420, 218], "900 K": [839, 641, 442, 241]}, "seebeck_coefficient_by_axis_microvolt_per_K": {"best conducting": {"300 K": [801, 603, 404, 201], "600 K": [829, 631, 432, 231], "900 K": [849, 650, 452, 251]}, "second": {"300 K": [786, 587, 388, 185], "600 K": [821, 623, 424, 223], "900 K": [850, 652, 453, 254]}, "third": {"300 K": [792, 594, 395, 190], "600 K": [822, 624, 425, 224], "900 K": [845, 646, 448, 247]}}, "conductivity_over_relaxation_time_1e18_per_ohm_m_s": {"300 K": [0.0016, 0.016, 0.16, 1.5], "600 K": [0.00084, 0.0083, 0.083, 0.77], "900 K": [0.00052, 0.0051, 0.051, 0.48]}, "conductivity_over_relaxation_time_by_axis_1e18_per_ohm_m_s": {"best conducting": {"300 K": [0.0031, 0.031, 0.31, 2.9], "600 K": [0.0017, 0.017, 0.17, 1.6], "900 K": [0.001, 0.01, 0.1, 0.97]}, "second": {"300 K": [0.001, 0.01, 0.099, 0.91], "600 K": [0.00049, 0.0049, 0.049, 0.45], "900 K": [0.0003, 0.003, 0.03, 0.28]}, "third": {"300 K": [0.00068, 0.0068, 0.068, 0.63], "600 K": [0.00035, 0.0035, 0.034, 0.32], "900 K": [0.00021, 0.0021, 0.021, 0.2]}}, "fermi_level_below_the_valence_band_top_eV": {"300 K": [-0.2, -0.14, -0.08, -0.02], "600 K": [-0.44, -0.32, -0.2, -0.08], "900 K": [-0.7, -0.52, -0.34, -0.16]}, "conductivity_mass_in_electron_masses": {"300 K": [18, 18, 18, 19], "600 K": [34, 34, 34, 36], "900 K": [55, 55, 55, 58]}, "seebeck_mass_in_electron_masses": {"300 K": [10, 10, 10, 9.3], "600 K": [6.6, 6.6, 6.6, 6.1], "900 K": [5.2, 5.2, 5.2, 4.9]}, "highest_power_factor_over_relaxation_time_1e10_W_per_m_K2_s": {"300 K": 5.7, "600 K": 4.0, "900 K": 3.0}, "doping_at_that_power_factor_per_cm3": {"300 K": 1e+21, "600 K": 1e+21, "900 K": 1e+21}, "seebeck_coefficient_at_that_power_factor_microvolt_per_K": {"300 K": 196, "600 K": 228, "900 K": 251}, "gap_of_these_bands_eV": 4.27}, "ground_state": {"method": "r²SCAN", "program": "dft", "energy_above_hull_meV_per_atom": 0, "magnetic_order": "none"}, "notes_on_the_results": {"notes": ["The holes are so heavy that they may hop rather than move in bands, which the calculation assumes.", "The bands are r²SCAN's, corrected by a fit to HSE06's own levels at 64 k-points. Near the edges the fit misses a point that is left out of it by about 5 meV, on average.", "The bands have a gap of 4.27 eV, against a gap of 2.38 eV in r²SCAN with spin–orbit coupling.", "Within 0.3 eV of their top, the valence bands have maxima at the zone-boundary point k = (0.5, 0.5, −0.5) (one valley) and at the zone-boundary point k = (0.5, 0.5, −0.5) (one valley, 0.16 eV lower). Here k is in the reciprocal axes of the conventional cell. Valleys with a barrier of under 15 meV between them count as one.", "The highest power factor is sought among the dopings of 10¹⁷ to 10²¹ per cm³ that give the coefficient the carriers' own sign, and leave the Fermi level within 0.5 eV of the gap. At 300, 600 and 900 K it is still rising at one of those limits."]}, "run_times": {"this_property": ["r²SCAN+SOC single point with band energies, 3 runs (7 atoms, 80 k-points): from 9 s (bands at 18 k-points) to 13 s (bands at 103 k-points) on 16 vCPUs (AMD EPYC), summing to 32 s.", "r²SCAN+SOC single point with band energies (7 atoms, 80 k-points, bands at 8 k-points): 18 s on 4 vCPUs (AMD EPYC).", "Gaussian-process model of a hybrid's correction to the bands, 3 runs: 1 to 2 s each on 4 vCPUs (AMD EPYC), summing to 5 s.", "HSE06+SOC single point with band energies, 2 runs (7 atoms, 50 k-points, light settings): 39 s (bands at 20 k-points) and 43 s (bands at 26 k-points) on 16 vCPUs (AMD EPYC).", "BoltzTraP2, band interpolation and Boltzmann transport (7 atoms, 5 bands, 158 irreducible k-points): 6 s on 4 vCPUs (AMD EPYC).", "BoltzTraP2, band interpolation and search for valleys (7 atoms, 5 bands, 158 irreducible k-points): 2 s on 4 vCPUs (AMD EPYC).", "Together these used 32 vCPU-minutes."]}}